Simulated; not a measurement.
{"material": "amorphous Ti₀.₈Pr₀.₂O₁.₉ on GaN", "family": "amorphous insulators on GaN and silicon carbide", "design": {"channel": "GaN", "host": "Ti", "guest": "Pr", "share": 0.2, "nitrogen": 0}, "what": "band alignment of amorphous Ti₀.₈Pr₀.₂O₁.₉ on GaN(0001)", "method": "The line-up is the mean of 10 stacks in r²SCAN, and the insulator's edges are the median of 6 vibrating cells in dielectric-dependent PBE0. All were quenched with the learned potential PET-MAD. The channel's edges are HSE06's, with spin–orbit coupling. The code is our DFT code, but for the channel's lattice and spin–orbit shift and the permittivity, which are VASP's. The interfaces are abrupt, with no interlayer. A stack has a gap if r²SCAN gives it over 0.3 eV at its one k-point. The others are averaged in, and the barriers are unsound if they are the majority. VASP is version 6.6.1, in our patched build r9 for the channel, and our patched build r10 for the permittivity. Stacks and cells of the glass are tested by their structures, with limits of our own, and those that fail are left out of the means. A stack fails if no chain of bonds leads through its insulator, if it holds a molecule of N₂, or if it partly crystallised. A cell of the glass fails for either of the last two reasons, and also counts as partly crystallised if neighbouring cations' bond-order vectors q₆ overlap by over 0.5 on average. One with a bond between two anions is also run in r²SCAN on 2×2×2 k-points, and fails unless it has a gap of at least 0.5 eV there. Any that fail several tests are counted under only one. The method's own check against measurements was made without these tests. In 4 of the 6 cells of the glass that count, the conduction edge passes over a different number of empty levels in the snapshot than at rest, so its shift with the vibrations is partly a change of level. PET-MAD gives forces in two ways, as the gradient of its energy and by a quicker direct prediction, which needn't agree with it. The glass alone was quenched with the gradient. The stacks, and the glasses in the method's own check against measurements, were quenched with the direct forces. On average, the middles of the stacks' films are 93% as dense as the glass. The optical permittivity is from r²SCAN in VASP.", "check_against_measurements": {"summary": "Barriers for holes were compared with 18 photoemission values from three groups, mostly of simple oxides on GaN. A change of insulator within one group's values was 0.63 eV off, against 1.03 eV for predicting no change, but among the metal oxides alone it was hardly better than predicting no change. Barriers for electrons failed the same check (1.6 eV off, no better than no change), and oxynitrides, the interface's own dipole and the other properties are unchecked.", "properties": {"barrier for holes": {"bar": "missed, with an error in a change of 0.63 eV, where 0.5 was allowed and predicting no change gives 1.03", "least_change_taken_as_resolved": "0.65 eV"}}, "failed": {"barrier for electrons": "an error in a change of 1.63 eV, against a bar of 0.50 and 1.60 for predicting no change"}}, "known_limit": "Against 12 measured cases on GaN and SiC, ten of this method's conduction edges were within about 0.8 eV, as often high as low. MgO's was about 3 eV too low, and that of an oxide of Al and Ti 1.5 eV too high. So a change in the barrier for electrons between insulators was no better than predicting none. Where our DFT code holds a lanthanide's 4f shell in the core, it uses pslibrary's PAW files with an added f projector. That projector was set by agreement with VASP, so a repeat in VASP isn't wholly independent.", "caveats": ["The learned potential treated Pr as La. DFT has Pr with its 4f shell in the core, so the edges leave out any 4f levels.", "By our own rule, a cell is partly crystallised if its cations' strongest Bragg peak is over half a perfect crystal's. Glassy ones have 0.15 to 0.4 of it, and some lie between.", "The hybrid's gaps of these glasses can miss those of real films by about 2 eV either way. Silica's is 9.9 eV against a measured 8.9 (Afanas'ev and Stesmans, 2000), and MgO's barriers on GaN are 2.3 eV for holes and 0.1 for electrons, against a measured 1.2 and 2.8 (Supardan and colleagues, 2019)."], "against_photoemission": "This very pair wasn't compared. In the check's TiO₂ on GaN, the insulator's conduction edge over the channel's valence edge is 0.53 eV above one group's measured value, and the barrier for holes is 0.34 eV above one group's measured value. This design may miss by another amount.", "percent_of_stacks_with_a_gap": 100.0, "channel_gap_ev": 3.154, "values": {"electron_barrier_ev": 0.772, "hole_barrier_ev": 0.916, "insulator_gap_ev": 4.842, "density_g_cm3": 4.061, "optical_permittivity": 4.499}, "standard_errors_of_sampling": {"electron_barrier_ev": 0.083, "hole_barrier_ev": 0.105, "insulator_gap_ev": 0.143, "density_g_cm3": 0.062, "optical_permittivity": 0.091}, "tests_of_the_structures": {"stacks": {"calculated": 10, "passed": 10}, "cells_of_the_glass": {"calculated": 6, "passed": 6}}, "definitions": "The barrier for holes is the channel's valence edge less the insulator's, and that for electrons is the insulator's conduction edge less the channel's. By our own rule, the glass's valence edge passes over one filled level for every 20 anions, which in oxides usually puts it 0.2 to 0.7 eV under the highest, and with nitrogen can put it further. Its conduction edge passes over up to as many empty levels that are spread over fewer than ten atoms.", "run_times": ["r²SCAN and HSE06 on the channel's crystal in our DFT code (4 atoms): 11 s on 16 vCPUs (Intel Xeon).", "melt and quench of the insulator on the channel with PET-MAD, 10 runs (293 atoms): 763 to 1,952 s each on 16 vCPUs (AMD EPYC, Intel Xeon).", "r²SCAN relaxation of the stack in our DFT code, 10 runs (383 atoms): 670 to 1,276 s each on 16 vCPUs (Intel Xeon).", "melt, quench and vibrations of the glass with PET-MAD, on its energy's gradient, 6 runs (116 atoms): 2,062 to 2,230 s each on 4 vCPUs (Intel Xeon).", "r²SCAN relaxation of the glass in our DFT code, 6 runs (116 atoms): 202 to 1,025 s each on 16 vCPUs (AMD EPYC, Intel Xeon).", "levels of the glass in our DFT code, once with HSE06 and twice with dielectric-dependent PBE0, 6 runs (116 atoms): 675 to 998 s each on 16 vCPUs (Intel Xeon)."]}